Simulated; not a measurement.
{"material": "amorphous Zr₀.₉Al₀.₁O₁.₁₉N₀.₅₁ on GaN", "family": "amorphous insulators on GaN and silicon carbide", "design": {"channel": "GaN", "host": "Zr", "guest": "Al", "share": 0.1, "nitrogen": 0.3}, "what": "one cell of amorphous Zr₀.₉Al₀.₁O₁.₁₉N₀.₅₁", "formula": "Al4Zr35N20O46", "method": "Quenched from the melt with the learned potential PET-MAD, which also gave the vibrations, and relaxed with its cell in r²SCAN (our DFT code). The gap with vibrations is from one snapshot, so its difference from the gap at rest is noisy. A gap is at Γ. It passes over one filled level for every 20 anions, and up to as many empty ones that are spread over fewer than ten atoms. The optical permittivity is from r²SCAN in VASP.", "check_against_measurements": {"summary": "Barriers for holes were compared with 18 photoemission values from three groups, mostly of simple oxides on GaN. A change of insulator within one group's values was 0.63 eV off, against 1.03 eV for predicting no change, but among the metal oxides alone it was hardly better than predicting no change. Barriers for electrons failed the same check (1.6 eV off, no better than no change), and oxynitrides, the interface's own dipole and the other properties are unchecked.", "properties": {"barrier for holes": {"bar": "missed, with an error in a change of 0.63 eV, where 0.5 was allowed and predicting no change gives 1.03", "least_change_taken_as_resolved": "0.65 eV"}}, "failed": {"barrier for electrons": "an error in a change of 1.63 eV, against a bar of 0.50 and 1.60 for predicting no change"}}, "known_limit": "Against 12 measured cases on GaN and SiC, ten of this method's conduction edges were within about 0.8 eV, as often high as low. MgO's was about 3 eV too low, and that of an oxide of Al and Ti 1.5 eV too high. So a change in the barrier for electrons between insulators was no better than predicting none.", "caveats": ["By our own rule, a cell is partly crystallised if its cations' strongest Bragg peak is over half a perfect crystal's. Glassy ones have 0.15 to 0.4 of it, and some lie between.", "The hybrid's gaps of these glasses can miss those of real films by about 2 eV either way. Silica's is 9.9 eV against a measured 8.9 (Afanas'ev and Stesmans, 2000), and MgO's barriers on GaN are 2.3 eV for holes and 0.1 for electrons, against a measured 1.2 and 2.8 (Supardan and colleagues, 2019)."], "quench_ps": 13.8, "partly_crystallised": false, "density_g_cm3": 5.255, "optical_permittivity_zz": 5.364, "gap_ev": {"r2scan": 2.846, "hse06": 3.674, "dielectric_dependent_pbe0": 3.916, "dielectric_dependent_pbe0_with_vibrations": 3.756}, "cations": {"Al": {"anions_around": 4.25, "median_bond_angstrom": 1.829}, "Zr": {"anions_around": 6.4, "median_bond_angstrom": 2.157}}, "largest_force_left_ev_angstrom": 0.042, "structure_from_learned_potential": {"lattice_angstrom": [[11.17, 0.0, 0.0], [0.0, 11.17, 0.0], [0.0, 0.0, 11.17]], "sites_fractional": [["Zr", 0.9603, 0.0961, 0.4865], ["N", 0.1875, 0.409, 0.7725], ["Zr", 0.5153, 0.1759, 0.0399], ["Zr", 0.2333, 0.1295, 0.0197], ["Al", 0.0095, 0.3802, 0.4499], ["Zr", 0.4928, 0.2315, 0.66], ["O", 0.9742, 0.5136, 0.8065], ["Zr", 0.9958, 0.0704, 0.8148], ["Zr", 0.1731, 0.2775, 0.6423], ["O", 0.0841, 0.7157, 0.8025], ["Zr", 0.2654, 0.7478, 0.8397], ["O", 0.9109, 0.1966, 0.1374], ["N", 0.6795, 0.0732, 0.0375], ["O", 0.6486, 0.7739, 0.2877], ["O", 0.87, 0.4439, 0.5111], ["O", 0.8359, 0.9597, 0.8846], ["O", 0.2495, 0.9488, 0.2059], ["Zr", 0.0437, 0.3718, 0.9115], ["N", 0.8036, 0.7213, 0.4939], ["N", 0.5603, 0.5901, 0.7674], ["O", 0.3618, 0.1899, 0.152], ["Zr", 0.8099, 0.2898, 0.6044], ["N", 0.8451, 0.9416, 0.5151], ["Al", 0.7609, 0.9338, 0.0252], ["Zr", 0.636, 0.444, 0.8561], ["O", 0.4104, 0.2357, 0.4082], ["Zr", 0.1051, 0.5594, 0.6709], ["O", 0.9951, 0.2469, 0.3625], ["O", 0.4565, 0.3707, 0.0354], ["N", 0.1859, 0.3055, 0.0254], ["O", 0.0435, 0.9642, 0.6374], ["N", 0.6578, 0.5451, 0.0117], ["Zr", 0.7542, 0.1741, 0.8695], ["N", 0.9418, 0.2197, 0.8919], ["Zr", 0.29, 0.1128, 0.3074], ["N", 0.999, 0.2665, 0.5911], ["Zr", 0.3294, 0.4052, 0.4174], ["Zr", 0.5973, 0.4139, 0.1501], ["Zr", 0.7551, 0.671, 0.1081], ["O", 0.439, 0.8239, 0.8852], ["O", 0.3729, 0.0958, 0.6677], ["O", 0.6547, 0.2954, 0.9764], ["Zr", 0.3362, 0.7425, 0.5308], ["Zr", 0.029, 0.5944, 0.1746], ["O", 0.3127, 0.8702, 0.7054], ["Zr", 0.8224, 0.8617, 0.3485], ["O", 0.4881, 0.3507, 0.7949], ["N", 0.8372, 0.7236, 0.7533], ["Zr", 0.0429, 0.3026, 0.193], ["O", 0.5619, 0.0359, 0.5126], ["O", 0.9928, 0.4781, 0.3156], ["O", 0.2182, 0.5772, 0.1632], ["O", 0.3535, 0.3578, 0.6016], ["Zr", 0.6453, 0.6924, 0.6236], ["Zr", 0.2222, 0.9998, 0.6093], ["O", 0.6929, 0.0016, 0.3191], ["N", 0.9969, 0.4473, 0.0744], ["N", 0.6342, 0.8708, 0.7188], ["O", 0.3625, 0.5818, 0.4417], ["O", 0.0944, 0.777, 0.199], ["Zr", 0.5207, 0.6811, 0.9539], ["O", 0.1605, 0.1318, 0.7597], ["O", 0.2355, 0.8024, 0.0041], ["N", 0.4503, 0.4539, 0.2654], ["Zr", 0.5157, 0.6218, 0.3334], ["Zr", 0.3618, 0.4871, 0.7595], ["N", 0.6835, 0.7951, 0.986], ["O", 0.616, 0.2877, 0.5422], ["O", 0.9783, 0.9858, 0.3308], ["O", 0.6305, 0.5636, 0.4725], ["O", 0.0848, 0.0152, 0.9874], ["Zr", 0.5359, 0.8958, 0.3753], ["N", 0.3972, 0.0832, 0.9364], ["Zr", 0.8026, 0.5704, 0.3977], ["Al", 0.9444, 0.6587, 0.8619], ["O", 0.1918, 0.1342, 0.4841], ["Zr", 0.2826, 0.7619, 0.1675], ["N", 0.513, 0.7732, 0.5206], ["Zr", 0.3076, 0.4139, 0.1293], ["O", 0.4557, 0.6767, 0.1229], ["N", 0.5989, 0.1187, 0.7653], ["O", 0.4566, 0.039, 0.3037], ["Zr", 0.0612, 0.9541, 0.1669], ["O", 0.2213, 0.3439, 0.2819], ["O", 0.2573, 0.8941, 0.4731], ["Zr", 0.7682, 0.1203, 0.1929], ["O", 0.686, 0.5446, 0.2472], ["O", 0.8759, 0.6853, 0.2598], ["O", 0.349, 0.5934, 0.9097], ["N", 0.2784, 0.628, 0.6756], ["Zr", 0.9335, 0.7973, 0.609], ["O", 0.9161, 0.6736, 0.0186], ["N", 0.8398, 0.1203, 0.6971], ["Al", 0.7449, 0.8304, 0.8313], ["O", 0.3991, 0.778, 0.3199], ["O", 0.8564, 0.9237, 0.1499], ["Zr", 0.4652, 0.9816, 0.7927], ["O", 0.1375, 0.1308, 0.1946], ["O", 0.7875, 0.1707, 0.4585], ["N", 0.6324, 0.2442, 0.2236], ["Zr", 0.7052, 0.0131, 0.6239], ["O", 0.1497, 0.4349, 0.5129], ["O", 0.7551, 0.3471, 0.7673], ["Zr", 0.5844, 0.1764, 0.3923], ["O", 0.0528, 0.6813, 0.5484]]}, "structure_after_r2scan": {"lattice_angstrom": [[11.071, -0.395, 0.055], [-0.395, 11.322, 0.124], [0.055, 0.124, 10.898]], "sites_fractional": [["Zr", 0.961, 0.084, 0.509], ["N", 0.1749, 0.4108, 0.7549], ["Zr", 0.5373, 0.1313, 0.0895], ["Zr", 0.2613, 0.1327, 0.0269], ["Al", 0.9929, 0.3854, 0.4335], ["Zr", 0.4933, 0.2288, 0.6762], ["O", 0.968, 0.5081, 0.7992], ["Zr", 0.9956, 0.0743, 0.8286], ["Zr", 0.1649, 0.2845, 0.6257], ["O", 0.0723, 0.7139, 0.7827], ["Zr", 0.2566, 0.7365, 0.8348], ["O", 0.9471, 0.1348, 0.1357], ["N", 0.7096, 0.0789, 0.0577], ["O", 0.6477, 0.7734, 0.2922], ["O", 0.8636, 0.4416, 0.5208], ["O", 0.8427, 0.9554, 0.8915], ["O", 0.2595, 0.9601, 0.1814], ["Zr", 0.0492, 0.3774, 0.9037], ["N", 0.8064, 0.7113, 0.5036], ["N", 0.5466, 0.5785, 0.7703], ["O", 0.3787, 0.2018, 0.1552], ["Zr", 0.8054, 0.2824, 0.6071], ["N", 0.8389, 0.9279, 0.53], ["Al", 0.7687, 0.9368, 0.0416], ["Zr", 0.6209, 0.4358, 0.8664], ["O", 0.4013, 0.228, 0.4059], ["Zr", 0.102, 0.5597, 0.6497], ["O", 0.9478, 0.2731, 0.321], ["O", 0.4676, 0.4538, 0.012], ["N", 0.2048, 0.3049, 0.0099], ["O", 0.0428, 0.9594, 0.645], ["N", 0.6773, 0.5457, 0.0075], ["Zr", 0.7488, 0.1761, 0.8838], ["N", 0.9398, 0.2241, 0.8988], ["Zr", 0.2988, 0.09, 0.3194], ["N", 0.9907, 0.2632, 0.5626], ["Zr", 0.3251, 0.4084, 0.4005], ["Zr", 0.5951, 0.4143, 0.149], ["Zr", 0.7617, 0.6783, 0.1089], ["O", 0.4331, 0.8007, 0.8841], ["O", 0.3754, 0.0874, 0.6846], ["O", 0.6221, 0.2834, 0.9905], ["Zr", 0.3333, 0.7519, 0.517], ["Zr", 0.0294, 0.6015, 0.1778], ["O", 0.3045, 0.8649, 0.6963], ["Zr", 0.8276, 0.8525, 0.3509], ["O", 0.4637, 0.3421, 0.8025], ["N", 0.8243, 0.7182, 0.7624], ["Zr", 0.0621, 0.2853, 0.1709], ["O", 0.563, 0.0325, 0.5032], ["O", 0.9728, 0.5066, 0.3271], ["O", 0.215, 0.5976, 0.1715], ["O", 0.3487, 0.3566, 0.5917], ["Zr", 0.6401, 0.6902, 0.6268], ["Zr", 0.2249, 0.0055, 0.6131], ["O", 0.7137, 0.9893, 0.309], ["N", 0.0266, 0.4434, 0.0773], ["N", 0.6296, 0.8661, 0.7279], ["O", 0.3535, 0.5856, 0.4308], ["O", 0.097, 0.7877, 0.2129], ["Zr", 0.515, 0.6614, 0.9608], ["O", 0.1547, 0.1386, 0.7422], ["O", 0.2122, 0.7948, 0.9937], ["N", 0.4453, 0.4548, 0.2569], ["Zr", 0.5102, 0.6279, 0.3276], ["Zr", 0.3571, 0.4855, 0.7515], ["N", 0.6765, 0.7974, 0.9974], ["O", 0.6157, 0.2905, 0.5463], ["O", 0.9719, 0.9952, 0.339], ["O", 0.6158, 0.5669, 0.4762], ["O", 0.0993, 0.0249, 0.9853], ["Zr", 0.5432, 0.9011, 0.3681], ["N", 0.4198, 0.0589, 0.9589], ["Zr", 0.7968, 0.5664, 0.4024], ["Al", 0.9369, 0.6473, 0.8582], ["O", 0.173, 0.1287, 0.4823], ["Zr", 0.2772, 0.7778, 0.1604], ["N", 0.5114, 0.7757, 0.5193], ["Zr", 0.3018, 0.4533, 0.1007], ["O", 0.4458, 0.6747, 0.1285], ["N", 0.6029, 0.1124, 0.7633], ["O", 0.4836, 0.0474, 0.2746], ["Zr", 0.0555, 0.9658, 0.1647], ["O", 0.2077, 0.367, 0.2658], ["O", 0.2972, 0.9401, 0.4558], ["Zr", 0.808, 0.1442, 0.2479], ["O", 0.6794, 0.5477, 0.247], ["O", 0.8724, 0.6878, 0.2665], ["O", 0.3156, 0.5783, 0.9138], ["N", 0.2787, 0.6264, 0.6649], ["Zr", 0.9384, 0.7903, 0.6197], ["O", 0.9253, 0.6616, 0.0202], ["N", 0.8453, 0.1185, 0.6996], ["Al", 0.7429, 0.8287, 0.8406], ["O", 0.395, 0.788, 0.3168], ["O", 0.873, 0.8866, 0.1475], ["Zr", 0.4676, 0.9682, 0.8032], ["O", 0.1578, 0.1312, 0.2091], ["O", 0.7814, 0.1593, 0.4589], ["N", 0.6588, 0.2554, 0.2387], ["Zr", 0.7031, 0.0078, 0.6249], ["O", 0.1395, 0.4397, 0.4986], ["O", 0.7378, 0.3389, 0.7733], ["Zr", 0.5773, 0.1877, 0.3966], ["O", 0.0677, 0.6999, 0.5373]]}, "run_times": ["r²SCAN and HSE06 on the channel's crystal in our DFT code (4 atoms): 11 s on 16 vCPUs (Intel Xeon).", "melt, quench and vibrations of the glass with PET-MAD, 6 runs (105 atoms): 1,179 to 2,514 s each on 4 vCPUs (AMD EPYC, Intel Xeon).", "r²SCAN relaxation of the glass in our DFT code, 6 runs (105 atoms): 302 to 735 s each on 16 vCPUs (AMD EPYC, Intel Xeon).", "levels of the glass in our DFT code, once with HSE06 and twice with dielectric-dependent PBE0, 6 runs (105 atoms): 229 to 578 s each on 16 vCPUs (AMD EPYC, Intel Xeon).", "melt and quench of the insulator on the channel with PET-MAD, 10 runs (284 atoms): 726 to 1,392 s each on 16 vCPUs (AMD EPYC, Intel Xeon).", "r²SCAN relaxation of the stack in our DFT code, 10 runs (374 atoms): 342 to 961 s each on 16 vCPUs (AMD EPYC, Intel Xeon)."]}